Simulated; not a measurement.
{"formula": "Be4Si2O7(OH)2", "space_group": "Cmc2_1", "property": "relaxed structure and ground state", "method": {"name": "SCAN", "program": "VASP 6.6.1", "in_general": "The crystal is relaxed with density functional theory in VASP, a plane-wave PAW code, using SCAN, a meta-GGA functional, with spin. DFT starts from a learned potential's guess (PET-MAD or PET-OMat) where that lies near the starting structure, and from the starting structure too where the guess goes far. A few collinear magnetic orders are tried wherever a moment survives, and the relaxation keeps the starting symmetry unless such an order lowers it. All this is at 0 K, for perfectly ordered crystals, without zero-point energy, spin–orbit coupling, a Hubbard U or long-range dispersion forces. VASP gives the energies, forces and stresses, and our own optimiser moves the atoms and the cell, with the stress corrected for the finite cutoff."}, "values": {"volume_Å3_per_atom": 8.79, "density_g_per_cm3": 2.65, "formation_energy_eV_per_atom": -2.705, "band_gap_eV": 6.63, "least_direct_gap_eV": 6.81, "magnetic_order": "none"}, "structure": {"cell": {"a": 8.667, "b": 15.152, "c": 4.552}, "sites": [["Be", "8b", 0.1715, 0.0534, 0], ["Be", "8b", 0.1734, 0.2794, 0.4935], ["H", "4a", 0, 0.1351, 0.791], ["H", "4a", 0, 0.1989, 0.2757], ["Si", "8b", 0.1749, 0.3861, 0.9956], ["O", "4a", 0, 0.0912, 0.9449], ["O", "4a", 0, 0.2429, 0.4299], ["O", "4a", 0, 0.417, 0.9323], ["O", "8b", 0.2055, 0.2905, 0.8436], ["O", "8b", 0.2069, 0.0429, 0.3506], ["O", "8b", 0.2098, 0.3756, 0.344]], "relaxed_in": "SCAN", "starting_structure": "a measured one from the Crystallography Open Database", "before_relaxation": {"space_group": "Cmc2_1", "cell": {"a": 8.713, "b": 15.268, "c": 4.568}, "sites": [["Be", "8b", 0.1726, 0.0525, 0], ["Be", "8b", 0.1736, 0.2798, 0.4947], ["H", "4a", 0, 0.1325, 0.7968], ["H", "4a", 0, 0.2006, 0.2641], ["Si", "8b", 0.1749, 0.3859, 0.9978], ["O", "4a", 0, 0.0876, 0.9416], ["O", "4a", 0, 0.2447, 0.4315], ["O", "4a", 0, 0.4153, 0.9354], ["O", "8b", 0.2062, 0.2909, 0.845], ["O", "8b", 0.2095, 0.043, 0.3503], ["O", "8b", 0.2101, 0.3757, 0.3438]]}}, "measured": ["Measured at an unlisted temperature: a = 8.713 Å, b = 15.268 Å and c = 4.568 Å (Downs and Ross, American Mineralogist 72, 979, 1987; COD 9001104). The relaxed volume is 1.6% smaller. In the measured cell, the relaxed fractional coordinates put every atom within 0.06 Å of its measured place."], "notes_on_the_results": {"notes": ["Relaxed Be₄Si₂O₇(OH)₂: space group Cmc2_1, 34 atoms in the primitive cell, 8.79 Å³ per atom, 2.65 g/cm³", "Neighbours: Be1 and Be2 have 4 O at 1.61 to 1.65 Å [BeO₄ tetrahedron, angles 106 to 115°]. H1 has 1 O at 0.97 Å, and faces 1 O at 2.32 Å (O–H···O 179°). H2 has 1 O at 0.97 Å, and faces 1 O at 2.22 Å (O–H···O 176°). Si has 4 O (1 at 1.61, 1 at 1.62 and 2 at 1.63 Å) [SiO₄ tetrahedron]. O1 and O2 have 1 H at 0.97 Å and 2 Be at 1.61 to 1.63 Å (Be–O–Be 134 to 135°). O3 has 2 Si at 1.61 Å (140° apart). O4, O5 and O6 have 2 Be at 1.63 to 1.65 Å and 1 Si at 1.62 to 1.63 Å. The shortest Be–Si distance is 2.78 Å, Be–Be 2.78 Å and Si–Si 3.03 Å.", "Formation energy: −2.705 eV per atom, from hcp Be (space group P6_3/mmc), H₂ molecules, Si (space group Fd-3m) and O₂ molecules.", "Magnetism: no moments survive from a start with parallel spins.", "Band gap (SCAN): 6.63 eV, indirect, from a point near k = (0.5, 0.06, 0.39) to Γ. The least direct gap is 6.81 eV, at Γ. Here k is in the reciprocal axes of the conventional cell."]}, "run_times": {"this_calculation": ["The learned potential PET-MAD, first guess at the structure, which DFT may not use (34 atoms): 13 s on 4 vCPUs (AMD EPYC).", "VASP, SCAN single point, 2 runs (34 atoms): 5.8 min (16 k-points, spin-polarised, light settings) and 6.0 min (64 k-points) on 4 vCPUs (AMD EPYC).", "The learned potential PET-OMat, finite-difference Hessian to precondition DFT's relaxation (34 atoms): 14 s on 4 vCPUs (AMD EPYC).", "VASP, SCAN relaxation (34 atoms, 16 k-points, 7 steps): 6.1 min on 16 vCPUs (Intel Xeon).", "VASP, SCAN single point with band energies (34 atoms, 32 k-points, bands at 94 k-points): 8.0 min on 16 vCPUs (AMD EPYC).", "Together these used 4.6 vCPU-hours."]}}